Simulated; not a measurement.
{"material": "amorphous SiO₂/largely crystalline HfO₂ with an oxide layer of 75% Sr and 25% Y", "family": "dipole layers between amorphous silica and largely crystalline hafnia", "design": {"dopant": "Y", "codopant": "Sr", "share": 75}, "added_cations_1e14_per_cm2": {"Sr": 5.44, "Y": 1.81}, "method": "Learned potentials made this structure. NEP89 quenched the two films, and PET-MAD relaxed them, and then, with every mass set to 25 u, melted the middle of the stack at 5000 K, held it at 3200 K for 4.5 ps, cooled it to 1400 K in 9 ps and then to 100 K, and relaxed it. r²SCAN at 500 eV (PAW, Γ point, dipole correction) then relaxed it for up to 12 steps, towards 0.12 eV/Å. Atoms tagged 0 stayed where the potentials put them, and those tagged 2 moved as one body. The undoped stacks' and crystalline oxides' values were calculated beforehand in the DFT code, with the same PAW files. A threshold shift is the vacuum step of a blank, which is the same stack with a layer of HfO₂, less this stack's.", "check_against_measurements": "This method missed its check: for six elements, differences between mean shifts were 0.32 V off, where 0.25 was allowed and predicting no change gives 0.44. That supports a large change's direction, and not its size. The other quantities are unchecked. Measured with Sr alone, in other stacks: the most negative of five caps of unknown dose (Kirsch et al., Applied Physics Letters, 2008), whose shifts were 0.25 to 0.6 V in size (Sivasubramani et al., VLSI Symposium 2007). Measured with Y alone, in other stacks: −0.14 V for 0.1 nm of its oxide, and −0.22 V for 0.7 nm (Zheng et al., IEEE Transactions on Electron Devices, 2022).", "limits": "There is no silicon channel, gate metal or fixed charge, and the layer was put at the interface by hand. The potentials have no explicit long-range electrostatics. PET-MAD's energies favour large dipoles more than r²SCAN's do, so it probably exaggerates differences between layers. The slab's free faces can set its gap. The melt's height is fixed by an assumed volume for each oxide, which the added thickness mostly repeats.", "note": "This is one small glass. Its step scatters from glass to glass by 0.6 to 1.2 V, depending on the layer, so only the mean of many is a prediction. A state's shares are as the DFT code divides it among the atoms, and another division would give other shares.", "zero_of_the_shifts": "The blank only adds HfO₂ to HfO₂, which should shift nothing, yet its vacuum step lies 0.26 ± 0.05 V from that of the stack with no layer, for an unknown cause. So the zero of these shifts is unsure by about that much, and those from the blank were mostly more negative than the measured ones.", "threshold_shift_of_all_cells_V": {"mean": -1.021, "standard_error": 0.069, "cells": 126, "mean_from_the_stack_with_no_layer": -0.76}, "r2SCAN": {"vacuum_step_hafnia_less_silica_eV": -1.377, "slab_gap_eV": 4.031, "highest_filled_state_shares": {"O": 0.95, "Si": 0.02, "Hf": 0.0, "Sr": 0.02, "Y": 0.0}, "lowest_empty_state_shares": {"O": 0.4, "Si": 0.0, "Hf": 0.6, "Sr": 0.0, "Y": 0.0}, "threshold_shift_V": -0.55, "largest_force_left_eV_per_angstrom": 0.363, "dopants": {"Sr": {"effective_coordination_number": 6.06, "oxygen_bond_angstrom": 2.582, "share_of_its_oxygens_on_Si": 0.68, "share_of_its_oxygens_on_Hf": 0.39}, "Y": {"effective_coordination_number": 6.04, "oxygen_bond_angstrom": 2.32, "share_of_its_oxygens_on_Si": 0.33, "share_of_its_oxygens_on_Hf": 0.75}}, "Si_O_Si_bridges": 42, "oxygens_on_one_Si": 12, "O_O_bonds": 0}, "structure_from_the_learned_potentials": {"cell_angstrom": [10.5, 10.5, 29.0], "elements": "O O O O Si O O Si Si Si O O Si O O O O Si Si O O O O O Si Si O Si O O O O O Si Si Si O Si Si Si Si O O O O O O Si O O O O O O O O O O Si Si Si O O Si O O Si O O O Si O O O O O Hf O O Hf O O O O Hf O O O O O O O Hf O Hf O Hf O O Hf O O Hf Hf Hf Hf O Hf Hf O O Hf O O Hf O O O O O O Hf Hf O Hf O O O O O Hf Hf Hf O O Hf O Hf O O Hf O O O O O O O O Sr O Y O Sr Y O O Sr Sr Sr Sr", "tags": "10110100000110001001000101100101011111111000110110010101111011101001000121111222212212211111221112221112111221121212212121112112121222221221122211111111111111111", "positions_angstrom": [[2.205, 6.915, 10.526], [8.428, 9.501, 7.381], [1.208, 2.462, 9.616], [2.263, 7.109, 15.464], [6.46, 1.243, 5.905], [8.503, 8.354, 12.119], [7.334, 5.438, 5.622], [0.918, 10.482, 6.419], [5.293, 10.36, 8.15], [8.407, 6.592, 6.08], [3.147, 2.494, 5.988], [8.838, 4.13, 15.405], [7.099, 8.2, 11.331], [2.041, 4.934, 5.958], [6.105, 4.55, 7.872], [6.341, 0.931, 7.497], [5.124, 0.156, 9.739], [0.314, 2.493, 8.232], [7.405, 8.448, 8.077], [1.86, 9.751, 10.115], [0.814, 1.424, 7.142], [8.409, 8.034, 5.25], [5.873, 8.886, 7.688], [4.721, 5.312, 9.998], [0.693, 5.272, 6.826], [5.893, 1.48, 10.361], [5.3, 1.711, 11.874], [3.574, 0.929, 6.033], [9.287, 2.164, 8.625], [5.368, 2.76, 9.562], [3.861, 0.274, 7.509], [3.169, 3.168, 11.212], [2.281, 0.068, 5.521], [0.633, 9.446, 9.177], [2.439, 6.98, 12.15], [1.17, 6.029, 15.922], [10.207, 6.43, 15.198], [0.865, 6.606, 9.614], [9.032, 1.239, 9.994], [8.908, 5.551, 14.576], [1.659, 2.476, 11.208], [7.872, 6.982, 7.572], [10.147, 10.115, 5.47], [5.003, 0.852, 5.235], [5.989, 9.096, 12.08], [0.015, 7.972, 9.586], [0.218, 3.897, 7.491], [4.346, 3.016, 12.342], [1.714, 1.172, 12.128], [9.927, 5.966, 6.055], [1.153, 6.205, 8.054], [4.018, 6.545, 12.35], [7.592, 0.254, 5.244], [1.385, 5.918, 12.776], [3.555, 4.084, 7.999], [7.414, 1.16, 10.111], [6.528, 6.607, 11.439], [9.39, 5.132, 13.032], [0.189, 5.063, 12.07], [6.264, 4.364, 6.24], [5.194, 5.739, 11.476], [9.826, 10.364, 9.56], [0.014, 5.534, 10.517], [4.898, 4.13, 8.912], [9.485, 1.482, 11.503], [6.743, 2.852, 5.79], [3.355, 4.049, 6.373], [0.69, 3.528, 12.055], [0.94, 9.397, 7.623], [4.732, 4.597, 5.684], [8.635, 9.6, 5.772], [7.365, 8.465, 9.704], [4.547, 9.492, 21.95], [8.623, 9.448, 18.038], [3.258, 5.927, 18.105], [8.814, 2.267, 17.936], [9.826, 7.768, 18.18], [7.316, 0.746, 23.709], [2.018, 9.491, 21.744], [0.776, 2.493, 23.332], [7.315, 7.748, 23.721], [8.614, 6.178, 18.004], [7.315, 4.241, 23.716], [4.872, 4.247, 23.758], [1.504, 9.024, 15.098], [4.872, 7.741, 23.761], [4.551, 2.495, 21.945], [3.246, 7.627, 20.125], [0.549, 1.927, 16.3], [8.256, 0.707, 20.163], [3.239, 4.234, 20.086], [0.795, 0.664, 19.027], [6.021, 2.493, 23.338], [9.794, 9.492, 21.952], [4.443, 4.109, 18.228], [8.602, 7.787, 20.056], [7.649, 2.52, 19.574], [4.874, 0.745, 23.761], [7.267, 6.001, 21.76], [6.019, 9.492, 23.342], [8.474, 0.706, 15.596], [0.335, 9.092, 16.832], [9.777, 0.54, 17.024], [0.77, 5.993, 23.334], [1.924, 2.342, 19.595], [7.277, 9.503, 19.562], [2.195, 8.392, 12.924], [3.433, 7.743, 22.229], [6.015, 5.994, 23.342], [8.315, 4.316, 20.1], [3.032, 2.593, 17.983], [8.68, 7.745, 22.243], [5.126, 8.156, 16.599], [7.265, 9.494, 21.756], [1.842, 5.879, 19.52], [4.55, 5.995, 21.942], [10.128, 4.247, 23.763], [10.498, 9.891, 14.226], [2.069, 7.746, 23.708], [6.032, 2.914, 18.606], [9.796, 5.996, 21.948], [7.401, 6.129, 19.58], [4.549, 10.084, 16.895], [2.828, 10.353, 15.572], [3.436, 4.244, 22.226], [0.778, 7.804, 19.552], [4.636, 4.113, 16.275], [2.022, 2.496, 21.744], [5.756, 5.696, 18.509], [2.069, 4.24, 23.701], [1.97, 9.585, 19.629], [3.438, 0.743, 22.227], [8.684, 4.245, 22.241], [10.129, 0.744, 23.761], [9.798, 2.497, 21.949], [0.774, 9.491, 23.333], [6.095, 7.82, 19.725], [8.686, 0.744, 22.238], [2.069, 0.741, 23.697], [3.124, 0.722, 20.168], [4.538, 7.479, 18.512], [2.019, 6.0, 21.748], [10.127, 7.741, 23.765], [7.271, 2.499, 21.754], [5.839, 10.254, 18.451], [7.571, 6.431, 14.664], [3.75, 2.778, 13.778], [0.786, 4.073, 19.236], [4.956, 1.263, 16.04], [0.07, 9.62, 11.89], [5.329, 4.35, 12.35], [10.215, 3.919, 17.217], [3.208, 9.197, 18.134], [6.857, 2.582, 16.078], [3.004, 2.407, 15.731], [0.711, 6.196, 17.53], [1.468, 4.451, 15.797], [3.679, 10.047, 11.717], [7.992, 8.954, 14.326], [5.007, 6.178, 14.994], [10.136, 1.949, 13.784]]}, "structure_after_r2SCAN": {"cell_angstrom": [10.5, 10.5, 29.0], "elements": "O O O O Si O O Si Si Si O O Si O O O O Si Si O O O O O Si Si O Si O O O O O Si Si Si O Si Si Si Si O O O O O O Si O O O O O O O O O O Si Si Si O O Si O O Si O O O Si O O O O O Hf O O Hf O O O O Hf O O O O O O O Hf O Hf O Hf O O Hf O O Hf Hf Hf Hf O Hf Hf O O Hf O O Hf O O O O O O Hf Hf O Hf O O O O O Hf Hf Hf O O Hf O Hf O O Hf O O O O O O O O Sr O Y O Sr Y O O Sr Sr Sr Sr", "tags": "10110100000110001001000101100101011111111000110110010101111011101001000121111222212212211111221112221112111221121212212121112112121222221221122211111111111111111", "positions_angstrom": [[2.216, 6.882, 10.464], [8.428, 9.501, 7.381], [1.25, 2.384, 9.563], [2.391, 6.527, 15.127], [6.46, 1.243, 5.905], [8.45, 8.353, 12.162], [7.334, 5.438, 5.622], [0.918, 10.482, 6.419], [5.293, 10.36, 8.15], [8.407, 6.592, 6.08], [3.147, 2.494, 5.988], [8.831, 3.786, 15.089], [7.107, 8.179, 11.293], [2.041, 4.934, 5.958], [6.105, 4.55, 7.872], [6.341, 0.931, 7.497], [5.127, 0.158, 9.732], [0.314, 2.493, 8.232], [7.405, 8.448, 8.077], [1.822, 9.738, 10.176], [0.814, 1.424, 7.142], [8.409, 8.034, 5.25], [5.873, 8.886, 7.688], [4.703, 5.35, 9.937], [0.693, 5.272, 6.826], [5.933, 1.464, 10.325], [5.344, 1.678, 11.838], [3.574, 0.929, 6.033], [9.287, 2.164, 8.625], [5.449, 2.78, 9.558], [3.861, 0.274, 7.509], [3.257, 3.104, 11.008], [2.281, 0.068, 5.521], [0.625, 9.441, 9.196], [2.456, 6.9, 12.075], [1.215, 5.491, 15.502], [10.201, 6.114, 15.068], [0.853, 6.614, 9.58], [9.055, 1.229, 9.98], [8.866, 5.284, 14.411], [1.745, 2.432, 11.123], [7.872, 6.982, 7.572], [10.147, 10.115, 5.47], [5.003, 0.852, 5.235], [5.933, 9.003, 12.036], [-0.001, 7.97, 9.592], [0.218, 3.897, 7.491], [4.396, 3.007, 12.176], [1.8, 1.191, 12.141], [9.927, 5.966, 6.055], [1.153, 6.205, 8.054], [4.018, 6.424, 12.289], [7.592, 0.254, 5.244], [1.317, 5.914, 12.666], [3.555, 4.084, 7.999], [7.445, 1.097, 10.126], [6.566, 6.583, 11.363], [9.376, 4.95, 12.851], [0.187, 5.012, 11.921], [6.264, 4.364, 6.24], [5.236, 5.727, 11.394], [9.815, 10.342, 9.577], [-0.022, 5.508, 10.399], [4.898, 4.13, 8.912], [9.544, 1.517, 11.464], [6.743, 2.852, 5.79], [3.355, 4.049, 6.373], [0.813, 3.539, 11.891], [0.94, 9.397, 7.623], [4.732, 4.597, 5.684], [8.635, 9.6, 5.772], [7.39, 8.482, 9.696], [4.722, 8.77, 21.373], [8.775, 8.71, 17.329], [3.462, 5.267, 17.513], [8.927, 1.635, 17.398], [10.008, 7.071, 17.714], [7.491, 0.024, 23.133], [2.193, 8.769, 21.167], [0.951, 1.771, 22.755], [7.49, 7.026, 23.145], [8.853, 5.395, 17.526], [7.49, 3.519, 23.139], [5.047, 3.525, 23.182], [1.815, 8.543, 15.044], [5.047, 7.019, 23.184], [4.726, 1.773, 21.368], [3.454, 6.857, 19.559], [0.69, 1.493, 15.917], [8.557, -0.021, 19.603], [3.441, 3.56, 19.541], [0.902, 0.092, 18.536], [6.196, 1.771, 22.762], [9.969, 8.77, 21.376], [4.622, 3.457, 17.782], [8.776, 7.092, 19.471], [7.794, 1.762, 19.028], [5.049, 0.023, 23.184], [7.442, 5.279, 21.184], [6.194, 8.77, 22.765], [8.564, 0.315, 15.05], [0.844, 8.503, 16.883], [9.986, -0.068, 16.332], [0.946, 5.271, 22.758], [2.097, 1.636, 19.047], [7.527, 8.859, 18.956], [2.261, 8.297, 12.881], [3.608, 7.021, 21.653], [6.19, 5.272, 22.765], [8.464, 3.581, 19.518], [3.323, 1.819, 17.476], [8.855, 7.023, 21.666], [5.355, 7.83, 16.122], [7.44, 8.772, 21.18], [2.058, 5.235, 18.999], [4.725, 5.273, 21.365], [10.303, 3.525, 23.186], [10.724, 9.519, 14.544], [2.244, 7.024, 23.131], [6.196, 2.304, 18.113], [9.971, 5.274, 21.372], [7.558, 5.424, 19.017], [4.802, 9.709, 16.601], [2.991, 10.01, 15.416], [3.611, 3.522, 21.65], [0.92, 7.079, 19.159], [4.799, 3.378, 15.851], [2.197, 1.774, 21.167], [5.946, 5.07, 17.905], [2.244, 3.518, 23.124], [1.995, 8.918, 18.976], [3.613, 0.021, 21.65], [8.859, 3.523, 21.665], [10.304, 0.022, 23.184], [9.973, 1.775, 21.372], [0.949, 8.769, 22.757], [6.293, 7.225, 19.064], [8.861, 0.022, 21.662], [2.244, 0.019, 23.121], [3.254, -0.011, 19.591], [4.689, 6.854, 17.947], [2.195, 5.278, 21.171], [10.302, 7.019, 23.189], [7.446, 1.777, 21.178], [6.2, 9.985, 18.037], [7.513, 6.112, 14.504], [3.712, 2.924, 13.573], [1.005, 3.402, 18.75], [5.299, 0.492, 15.235], [-0.013, 9.633, 12.048], [5.428, 4.309, 12.205], [10.227, 3.396, 16.929], [3.442, 8.545, 17.676], [6.987, 2.076, 15.634], [3.075, 1.83, 15.287], [0.927, 5.542, 17.146], [1.323, 3.927, 15.195], [3.689, 10.004, 11.702], [7.336, 8.726, 14.29], [4.972, 5.479, 14.701], [10.195, 2.197, 13.65]]}, "run_times": ["melt and quench of 2 cells with the learned potential PET-MAD, 64 runs (161 atoms): 2,506 to 7,075 s each on 4 vCPUs (AMD EPYC, Intel Xeon).", "r²SCAN relaxation, 128 runs (161 atoms): 135 to 1,122 s each on 16 vCPUs (AMD EPYC, Intel Xeon).", "HSE06 single point, 4 runs (161 atoms): 545 to 1,214 s each on 16 vCPUs (AMD EPYC, Intel Xeon)."]}